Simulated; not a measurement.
{"film": "amorphous InGaZnO₄ of low density (5.53 g/cm³)", "defect": "an oxygen vacancy", "method": "Plane-wave PAW DFT in VASP 6.6.1, with the potentials In_d, Ga_d_GW, Zn, O and H, at 450 eV, in a periodic amorphous cell of about 72 metal atoms, made self-consistent at the one k-point (¼, ¼, ¼). Each run begins with a rough one in PBEsol, which in a charged cell gives a BRMIX warning, as it starts from neutral atoms. Every run is a single point at a structure that r²SCAN relaxed in our DFT code, in a cell that a learned potential had quenched. A defect's structure is a minimum from a search about one site. It needn't be the lowest there, nor its charge the stable one. The cell has one defect for about 100 O, and a uniform background cancels any charge. Its O are matched to the perfect film's by the least movement, which also names any vacant site, and a distance from the defect is from the nearest of that site and its H. r²SCAN and LAK are meta-GGAs, and HSE06 is a screened hybrid. A hyperfine coupling, as ESR or ENDOR sees it, is between the cell's one unpaired electron and a nucleus, with the atoms at rest, scalar relativity and no spin–orbit coupling. It has an isotropic (Fermi contact) part and a dipolar one, and its principal values include both. The core's polarisation is included for O, and left out for the metals. The nuclear g-factors are 5.586 for ¹H, −0.758 for ¹⁷O, 1.231 for ¹¹⁵In, 1.344 for ⁶⁹Ga and 0.350 for ⁶⁷Zn, from PySCF's table. An atom's spin is that within its own sphere, so the atoms' spins add up to less than one, and H's small sphere holds only about 37% of a neutral H atom's. The spread is the share of the atoms over which the spin lies, by the participation ratio of their spins' sizes. The pattern's standard deviation is that in field of all the ESR lines together, resolved splittings included, from the couplings of all the cell's In, Ga and H, taken as those isotopes, over all directions, at a g of 2 and in a much greater field. It isn't one line's width, and where one nucleus gives most of it, ESR may see separate lines. In, Ga and Zn count as bonded to O within 2.65, 2.35 and 2.5 Å, and to H within 2.45, 2.2 and 2.25, and H to O within 1.3.", "film's_making": "The film is modelled by 8 cubic, periodic and stoichiometric cells of 168 atoms, with no surface and no hydrogen of their own. A learned potential cooled each from a melt, at 10 K/ps from 1,900 to 700 K, in a swollen box that it then released, which left it less dense, with wider voids. r²SCAN relaxed the cells to zero pressure, though a cube keeps a shear stress of about 1 GPa, and aged them: it put a vacancy (neutral, and +2) or a proton at each O, or a hydride beside each metal atom, relaxed, undid that and relaxed again, and kept any form that was over 0.04 eV lower with no O–O or metal–metal bond. A wider search can still find lower ones. A sputtered or ALD film isn't made so, and its structure may differ.", "known_errors": "Such a form is almost never the stable one, and many sites have none. Of about 2,100, 99% lay over the mean of the two neighbouring charges in HSE06, and a neutral H atom by 1.7 to 3.2 eV. In eight small radicals in r²SCAN, each element's largest principal values were on average within 3% of those of PySCF with all electrons. In another, whose spin lies in a p orbital of O, r²SCAN's isotropic part there was 50% too large, and HSE06's 4%. At a Zn with spin in its d shell, the core's term that is left out can exceed the isotropic coupling. In six defects' cells in r²SCAN, four k-points moved the largest isotropic coupling by at most 3%, though in three the gap closed, so a larger cell, which wasn't tried, might not hold the electron so. LAK's and HSE06's values are at r²SCAN's structure, and would differ at their own. No second code has repeated a film.", "lab_check": "Against the largest principal values at ten nuclei, of interstitial Zn in ZnSe, H in CaF₂, muonium in MgO and the radicals ZnH, GaO and InO, HSE06's median miss was 5%, with eight within 30%, which passes our bars of 15% and three quarters. r²SCAN's was 5%, and LAK's 6%. But the only Ga and In among them, in GaO and InO, were 46 and 68% too small in HSE06, 30 and 44% in r²SCAN, and 10 and 12% in LAK. We found no measured coupling of a vacancy, or in a film.", "series": "Hyperfine couplings: oxygen vacancies in amorphous InGaZnO₄ of low density (5.53 g/cm³)", "cell": {"name": "cell 8, site 127", "atoms_with_no_defect": "In24 Ga24 Zn24 O96", "side_Å": 13.19, "film's_density_g/cm³": 5.53}, "charge": "+1", "metals_about_the_vacant_site_in_the_perfect_film": "In4", "atoms_within_4_Å_of_the_defect_or_described_below,_by_their_numbers_in_this_cell,_xyz_in_Å": "the vacant site: 0.00 0.00 0.00; In 13: 1.54 1.00 1.17; In 19: 1.69 -0.98 -1.13; In 8: -1.81 0.55 -1.69; In 23: -1.71 -0.50 1.82; O 91: 0.08 1.15 -2.30; O 120: -2.60 -0.49 -0.08; O 147: 0.10 0.61 2.65; O 83: -0.56 -2.27 1.89; O 82: 2.99 -0.45 0.57; O 157: 1.86 2.43 -0.44; O 126: 0.46 -2.01 -2.39; O 164: -2.23 1.54 1.95; Ga 32: 0.63 2.90 -1.77; O 108: 1.86 -3.02 -0.28; O 163: -1.60 -3.43 -0.66; O 156: -2.24 -1.01 -2.98; In 7: 1.37 -3.17 1.89; O 79: 3.34 -0.16 -2.12; In 14: 4.27 -1.45 2.18", "electrons": "one more than O²⁻, OH⁻, H⁻ and H₂ need", "spin's_spread": {"r²SCAN": 0.067, "LAK": 0.063, "HSE06": 0.056}, "atom_with_the_most_spin_in_its_sphere": {"r²SCAN": "O 82", "LAK": "In 19", "HSE06": "In 19"}, "nuclei,_which_are_any_H_and_the_atoms_with_the_most_spin_or_contact_density": [{"nucleus": "¹¹⁵In of atom 19", "neighbours": "O at 2.03, 2.09, 2.21 and 2.22 Å; nearest metal In at 3.04 Å", "from_the_defect_Å": 2.26, "in_the_perfect_film": "O at 2.04, 2.11, 2.16, 2.21 and 2.21 Å; nearest metal In at 3.06 Å", "moved_from_there_Å": 0.12, "spin_in_s,_p_and_d": {"r²SCAN": "0.049 0.039 0.010", "LAK": "0.052 0.045 0.009", "HSE06": "0.058 0.041 0.011"}, "isotropic_coupling_MHz": {"r²SCAN": 1515, "LAK": 1492, "HSE06": 1635}, "principal_values_MHz": {"r²SCAN": [1467, 1473, 1605], "LAK": [1438, 1444, 1594], "HSE06": [1583, 1588, 1735]}}, {"nucleus": "¹⁷O of atom 82", "neighbours_(and_how_many_O_each_metal_has)": "In at 2.13 Å (4 O), In at 2.21 Å (4 O), In at 2.28 Å (5 O), In at 2.29 Å (6 O)", "from_the_defect_Å": 3.08, "in_the_perfect_film": "In at 2.15 Å (5 O), In at 2.21 Å (5 O), In at 2.28 Å (5 O), In at 2.28 Å (5 O)", "moved_from_there_Å": 0.14, "spin_in_s,_p_and_d": {"r²SCAN": "0.011 0.088 0.000", "LAK": "0.011 0.090 0.000", "HSE06": "0.012 0.092 0.000"}, "isotropic_coupling_MHz": {"r²SCAN": -96, "LAK": -97, "HSE06": -104}, "principal_values_MHz": {"r²SCAN": [-78, -79, -130], "LAK": [-81, -81, -130], "HSE06": [-85, -86, -141]}}, {"nucleus": "¹¹⁵In of atom 13", "neighbours": "O at 2.09, 2.10, 2.13 and 2.18 Å; nearest metal In at 3.04 Å", "from_the_defect_Å": 2.18, "in_the_perfect_film": "O at 2.11, 2.11, 2.13, 2.15 and 2.18 Å; nearest metal In at 3.06 Å", "moved_from_there_Å": 0.16, "spin_in_s,_p_and_d": {"r²SCAN": "0.058 0.028 0.008", "LAK": "0.060 0.031 0.006", "HSE06": "0.066 0.028 0.009"}, "isotropic_coupling_MHz": {"r²SCAN": 1828, "LAK": 1750, "HSE06": 1895}, "principal_values_MHz": {"r²SCAN": [1786, 1792, 1906], "LAK": [1703, 1709, 1839], "HSE06": [1849, 1855, 1980]}}, {"nucleus": "¹⁷O of atom 147", "neighbours_(and_how_many_O_each_metal_has)": "Zn at 1.96 Å (4 O), In at 2.10 Å (4 O), In at 2.28 Å (5 O), In at 2.33 Å (5 O)", "from_the_defect_Å": 2.72, "in_the_perfect_film": "Zn at 1.92 Å (4 O), In at 2.11 Å (5 O), In at 2.23 Å (5 O), In at 2.33 Å (6 O)", "moved_from_there_Å": 0.13, "spin_in_s,_p_and_d": {"r²SCAN": "0.006 0.048 0.000", "LAK": "0.006 0.054 0.000", "HSE06": "0.007 0.048 0.000"}, "isotropic_coupling_MHz": {"r²SCAN": -57.5, "LAK": -58.4, "HSE06": -58.8}, "principal_values_MHz": {"r²SCAN": [-47.9, -48.2, -76.3], "LAK": [-48.8, -49.1, -77.2], "HSE06": [-48.9, -49.1, -78.3]}}, {"nucleus": "¹¹⁵In of atom 14", "neighbours": "O at 2.08, 2.11, 2.17, 2.17, 2.29 and 2.59 Å; nearest metal In at 3.18 Å", "from_the_defect_Å": 5.01, "in_the_perfect_film": "O at 2.07, 2.12, 2.13, 2.17 and 2.28 Å; nearest metal In at 3.19 Å", "moved_from_there_Å": 0.12, "spin_in_s,_p_and_d": {"r²SCAN": "0.003 0.002 0.001", "LAK": "0.003 0.001 0.001", "HSE06": "0.003 0.002 0.001"}, "isotropic_coupling_MHz": {"r²SCAN": 102, "LAK": 84, "HSE06": 95}, "principal_values_MHz": {"r²SCAN": [99, 100, 108], "LAK": [80, 81, 90], "HSE06": [91, 91, 101]}}, {"nucleus": "¹¹⁵In of atom 8", "neighbours": "O at 2.06, 2.07, 2.07 and 2.08 Å; nearest metal In at 3.26 Å", "from_the_defect_Å": 2.54, "in_the_perfect_film": "O at 2.10, 2.11, 2.12, 2.13 and 2.22 Å; nearest metal In at 3.27 Å", "moved_from_there_Å": 0.32, "spin_in_s,_p_and_d": {"r²SCAN": "0.002 -0.001 0.000", "LAK": "0.001 -0.001 0.000", "HSE06": "0.002 0.000 0.000"}, "isotropic_coupling_MHz": {"r²SCAN": 66.6, "LAK": 44.7, "HSE06": 58.4}, "principal_values_MHz": {"r²SCAN": [65.1, 66.0, 68.6], "LAK": [43.2, 44.6, 46.3], "HSE06": [56.6, 57.4, 61.2]}}], "ESR_pattern's_standard_deviation_mT": {"whole": {"r²SCAN": 244.4, "LAK": 236.6, "HSE06": 257.5}, "without_the_nucleus_that_adds_most": {"r²SCAN": 156.6, "LAK": 153.8, "HSE06": 168.6}}, "run_times": ["r²SCAN single point with spin, and hyperfine couplings, in VASP (167 atoms): 2,880 s on 16 vCPUs (AMD EPYC).", "LAK single point with spin, and hyperfine couplings, in VASP (167 atoms): 2,534 s on 16 vCPUs (AMD EPYC).", "HSE06 single point with spin, and hyperfine couplings, in VASP (167 atoms): 4,258 s on 32 vCPUs (Intel Xeon)."]}